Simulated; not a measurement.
{"guest": "P", "face": "Ni(111)", "about": "P on the face and between the atoms under it. That bears on whether it gathers at the face of a growing film of Ni, or is buried in it.", "coverage": "1 P atom in the cell, or 2.1 on each nm²", "method": "Plane-wave PAW DFT in VASP 6.6.1, with its usual datasets at 450 eV. rev-vdW-DF2 made the structures, from the proposals of the learned potential PET-MAD. RPBE, BEEF-vdW and r²SCAN+rVV10 are single points on those, with all lengths scaled to each one's own lattice. The face is an ideal one, in a small cell with no other defect, and energies are electronic unless they say otherwise. The slab is Ni54, 10.1 Å thick with its lowest 18 atoms held, in a cell of 0.48 nm² by 23.6 Å. Its k-mesh is 3×3 for structures and 5×5 for energies, which are extrapolated from a Gaussian smearing of 0.2 eV, and have a dipole correction. The slab is a ferromagnet in every run, and rev-vdW-DF2's nonlocal term has its form for spin. Against rev-vdW-DF2's, lengths are +1.8% in RPBE, +1.2% in BEEF-vdW, -0.6% in r²SCAN+rVV10. A depth is measured from the surface that a ball of radius 4 Å traces as it rolls over the film's nuclei. An atom is on the face where that is negative, shallow down to 2.15 Å, and deep from there to 4.3 Å.", "search": "PET-MAD relaxed 48 starts of the atom, on the face and under it, and found 4 minima that leave the other atoms on their sites. DFT relaxed the lowest few of each zone, and also started in up to three shallow holes where PET-MAD has no minimum. A zone's state is the lowest that ended there. Any structure in which whole planes of the film had slid was set aside, even if lower, since these values are for the unfaulted film.", "known_errors": ["Our check against measurements, mostly quoted ones, had only lone atoms in pure metals, with no halogen and only two on a lattice site. It added the interstitials' zero-point energies. For the deepest H's energy against the enthalpy of solution in the bulk, in 14 cases (H), rev-vdW-DF2 was off by a mean 0.11 eV (24% of their mean size), and by 21% in the changes between them, which met our mark. The first figure is 42% in RPBE, 52% in BEEF-vdW and 23% in r²SCAN+rVV10. For the face's state against the deepest, beside the enthalpy of segregation, in 15 cases (C, S, Si and H), rev-vdW-DF2 was off by a mean 0.29 eV (23% of their mean size), and by 56% in the changes between them, which missed our mark. The first figure is 25% in RPBE, 25% in BEEF-vdW and 30% in r²SCAN+rVV10. Those on a lattice site were off by 0.70 eV (50%) and 0.75 eV (79%), against measurements that we had marked beforehand as weak.", "In random samples, the differences between a case's states and tops moved by a mean 0.01 eV (1% of their mean size) and at most 0.10 eV, in 174 cases, with two more k-points each way in rev-vdW-DF2. Lone atoms' formation energies then moved by a mean 0.01 eV (1% of their mean size) and at most 0.14 eV, in 171 cases. The Bader charges' grid wasn't tested.", "Our DFT code, a second code with its own datasets, differed on the energies between states and tops by a mean 0.02 eV (1% of their mean size) and at most 0.14 eV, in 122 cases, and in r²SCAN+rVV10 by a mean 0.02 eV (1% of their mean size) and at most 0.15 eV, in 122 cases. It didn't repeat the formation energies.", "On lattice sites, a larger slab moved those differences in rev-vdW-DF2 by a mean 0.11 eV (13% of their mean size) and at most 0.53 eV, in 18 cases, and the formation energies by a mean 0.09 eV (5% of their mean size) and at most 0.59 eV, in 20 cases.", "Between the atoms, a larger slab moved those differences in rev-vdW-DF2 by a mean 0.08 eV (4% of their mean size) and at most 0.37 eV, in 9 cases, and the formation energies by a mean 0.05 eV (4% of their mean size) and at most 0.20 eV, in 9 cases.", "With three times the starts, on the same potential, 1 of 119 states and 1 of 15 tops were new or over 0.05 eV lower."], "states": {"on the face": {"formation_energy_eV": {"from": "PH3 less 3/2 H2, in the gas", "rev-vdW-DF2": -1.68, "RPBE": -1.19, "BEEF-vdW": -1.41, "r²SCAN+rVV10": -1.55, "range": "0.49 eV, 34% of their mean size", "signs": "agree"}, "in_rev-vdW-DF2": {"depth_Å": -1.81, "height_over_the_clean_face's_outermost_atoms_Å": 1.6, "nearest_neighbours_Å": {"Ni": [2.14, 2.14, 2.14]}, "bader_charge_e": 0.01, "largest_move_of_a_film_atom_Å": 0.06, "strain_energy_of_the_film_without_its_guests_on_the_structures_mesh_eV": 0.05, "change_of_the_cell's_moment_μB": -1.2, "wavenumbers_cm-1": "211 213 370", "it_and_its_neighbours_Å": "P 0.00 0.00 1.60; Ni 0.00 -1.46 0.04; Ni -1.27 0.73 0.04; Ni 1.27 0.73 0.04"}}, "shallow": "No minimum was found that leaves the other atoms on their sites. DFT's starts there ended 3 with one of the film's atoms moved by over 1.5 Å. The lowest structure at that depth, with one of the film's atoms moved by over 1.5 Å, lies +0.57 eV from the state on the face, in rev-vdW-DF2 on the structures' mesh.", "deep": "No minimum was found that leaves the other atoms on their sites. DFT's starts there ended 2 with one of the film's atoms moved by over 1.5 Å."}, "run_times": ["rev-vdW-DF2 single points on a crystal at several volumes in VASP (1 atoms): 356 s on 16 vCPUs (AMD EPYC).", "RPBE single points on a crystal at several volumes in VASP (1 atoms): 41 s on 16 vCPUs (AMD EPYC).", "BEEF-vdW single points on a crystal at several volumes in VASP (1 atoms): 380 s on 16 vCPUs (AMD EPYC).", "r²SCAN+rVV10 single points on a crystal at several volumes in VASP (1 atoms): 106 s on 16 vCPUs (AMD EPYC).", "a search with the learned potential PET-MAD, 3 runs (54 to 55 atoms): 63 to 192 s each on 16 vCPUs (AMD EPYC).", "rev-vdW-DF2 relaxation of a slab in VASP, with the learned potential PET-MAD choosing the steps, 9 runs (54 to 55 atoms): 1,756 to 5,937 s each on 16 vCPUs (AMD EPYC, Intel Xeon).", "rev-vdW-DF2 single point on a slab in VASP, with Bader's charges by critic2, 3 runs (54 to 55 atoms): 1,579 to 4,289 s each on 16 vCPUs (AMD EPYC, Intel Xeon).", "RPBE, BEEF-vdW and r²SCAN+rVV10 single points on a slab in VASP, 2 runs (54 to 55 atoms): 7,378 to 14,018 s each on 16 vCPUs (AMD EPYC).", "rev-vdW-DF2 test for spin, force constants of a guest, and single point without it in VASP (55 atoms): 2,026 s on 16 vCPUs (Intel Xeon).", "rev-vdW-DF2 relaxation of a molecule, and its single points in four functionals, in VASP, 2 runs (2 to 4 atoms): 132 to 197 s each on 16 vCPUs (AMD EPYC)."]}